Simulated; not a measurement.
{"property": "core-level binding energies and their shifts (XPS)", "surface": "amorphous InGaZnO₄ with 6.9 OH per nm²", "species": "InCp ((cyclopentadienyl)indium), adsorbed whole. Its In is bonded to 2 O of the surface; 1 of its C is bonded to 1 Ga of the surface. Within the adsorbate 3 In–C bonds opened.", "structure_from": "r²SCAN+rVV10 in our DFT code relaxed it, after a search with a learned potential. It's the lowest structure found in which the adsorbate stays whole, and its reactions, which may lead lower, weren't searched for. In that functional it lies at -1.03 eV from the clean slab and the free adsorbate.", "series": ["Core levels after adsorption of compounds of In on amorphous InGaZnO₄ with 6.9 OH per nm², changing the ligands"], "slab": "The slab was cut from a glass that the learned potential PET-MAD-S 1.6 quenched from the melt, and that r²SCAN+rVV10 relaxed to zero stress. Its lower part is held, and carries three split water molecules. That potential placed the water, and annealed the slab, and r²SCAN+rVV10 then chose among several forms. Here its cell has 55 O, 12 Zn, 13 In, 12 Ga, 19 H and 5 C in all, on 1.16 nm², which makes 0.86 of the added species per nm². This is one patch of 1.2 nm² of one glass, whose sites differ from each other and from other patches'. The clean face is metastable, as a rearranged form of a slab of 105 atoms lies about 0.4 eV lower in r²SCAN+rVV10.", "definition": "A binding energy is the energy that takes one electron out of that atom's core shell, with the other electrons relaxed and the nuclei held, as in the main line of an X-ray photoelectron spectrum (XPS). It counts from the clean face's vacuum level, with the substrate's own lines held where they are on the clean face, as spectra are aligned in practice. A measured spectrum counts from the sample's Fermi level, and so lies several eV lower, so it's the distances between the lines here, the substrate's included, that compare with one. A shift is this line less the other, so that a positive one is a higher binding energy. Its initial-state part is the change in the depth of the shell's Kohn–Sham level without a hole, and its final-state part is the rest, which is negative where the hole is better screened. Satellites, multiplets and vibrations are left out.", "method": "Plane-wave PAW DFT in VASP 6.6.1, in r²SCAN, HSE06 and PBEsol, all on that one structure, with a cutoff of 450 eV, real-space projectors, Gaussian smearing of 0.05 eV, the Γ point, and the Coulomb kernel cut off across the vacuum. The PAW files are O, Zn, In_d, Ga_d, H and C. Each energy is the difference of two self-consistent total energies, with and without the hole (ΔSCF). The hole is spherical and has no spin, and the rest of the core is frozen. The runs have no spin. The electron leaves the slab. Our own classical correction turns the thin slab, with a hole in every cell, into a thick solid with one hole. It treats the hole as a charge in a layered dielectric (after Komsa and Pasquarello, Phys. Rev. Lett. 110, 095505, 2013), whose permittivity is the slab's own answer to a field in r²SCAN. With a hole the bands' fillings are held, with few or no empty bands, so VASP's warnings of too few bands and of their order are expected. The energy is minimised until a step gains under 3 meV, or for at most 16 steps (twice, if those still gain over 30), in PBEsol from the ground state's orbitals, and then in each other functional from the last one's. That aims at the state which grows out of the ground state, though where the hole pulls an empty level down, electrons can drift into it. Charges are Bader's, from critic2, and count the hole's own. They're only a rough guide to a shift, since a hole makes its atom's basin swell, and the border between two atoms of one element moves easily. So a species' gain of Bader electrons overstates what the hole draws from the slab, most of all where its atom is bonded to the surface. A bond here is a distance within about 0.4 Å of the sum of two covalent radii.", "scale": "The calculation gives only differences, so each functional is made to match one measured line of each element, which no shift depends on: In 3d5/2 at 443.9 eV from the Fermi level in indium (as given by the X-Ray Data Booklet), with HSE06 made to match r²SCAN on InMe3 gas instead; C 1s at 290.84 eV in CH4 gas (as given by Wang and Chong, 2025); O 1s at 539.9 eV in H2O gas (as given by Ozaki et al., 2016); Ga 2p3/2 at 1116.4 eV from the Fermi level in gallium (as given by the X-Ray Data Booklet), with HSE06 made to match r²SCAN on GaMe3 gas instead; Zn 2p3/2 at 1021.8 eV from the Fermi level in zinc (as given by the X-Ray Data Booklet), with HSE06 made to match r²SCAN on ZnMe2 gas instead. ", "known_errors": "Our lab check was on OH, water and small molecules on oxides, half of them on TiO₂. r²SCAN missed 14 measured shifts between two lines of one element in one sample by 0.30 eV on average, or 11% of their mean size (HSE06 by 0.31 eV and PBEsol by 0.29 eV), and by 1.1 at most, and had the right sign in 14 of the 14 of 0.2 eV or more. It missed 4 distances between lines of unlike elements by 0.34 eV on average, or 0.16% (HSE06 by 0.26 eV and PBEsol by 0.53 eV), and by 0.5 at most. That met our own marks. It had no case like this one, with such a species on this sort of substrate, so these values' errors may be larger. The scale of In, Ga and Zn is set in a metallic crystal, and carries over to other materials less well. On such scales r²SCAN's binding energies of gases were off from measurements by -0.1 to +0.1 eV for Sn, -1.2 to -0.3 eV for Ti, -1.1 to -0.3 eV for Cr, +0.3 to +0.4 eV for Fe and +0.2 to +0.9 eV for Co (at most 0.3%), and no other element was tested. A distance between such a line and another element's has that error too, and shifts between like compounds should be surer. On the molecules by which we chose the PAW files, r²SCAN's shifts differed on average from those of all-electron PySCF, whose whole core relaxes, by 0.04 eV for In (2%; 3 molecules; 0.08 eV in the final-state part alone), 0.05 eV for C (1%; 10 molecules; 0.03 eV in the final-state part alone), 0.03 eV for O (2%; 8 molecules; 0.05 eV in the final-state part alone), 0.04 eV for Ga (2%; 4 molecules; 0.29 eV in the final-state part alone) and 0.14 eV for Zn (6%; 3 molecules; 0.29 eV in the final-state part alone). In tests on a few insulators and semiconductors, a line moved by 0.03 eV on average and 0.16 at most with the holes twice as far apart, at the same coverage (21 holes, in PBEsol); by 0.03 eV on average and 0.10 at most with a thicker slab (9 holes, in PBEsol); by 0.01 eV on average and 0.08 at most with a finer k-mesh (15 holes, in PBEsol); by 0.03 eV on average and 0.13 at most with a cutoff of 600 eV and exact projectors (9 holes, in r²SCAN). Between our thin slabs of one compound, the distance of the substrate's own lines from each other varies by up to about 0.4 eV (0.7 in SrTiO₃). No shift of a surface species from a free molecule was checked against measurements, and such a one also has the error of the face's vacuum level. The lines are for this coverage, and include the field of the species in the other cells. In three PBEsol tests outside metals, a quarter of the coverage moved a line by 0.14 to 0.37 eV, or 14 to 27% of the species' change to the vacuum level. A line also depends on its structure: bonds 0.02 Å shorter moved one molecule's Hf 4f by 0.22 eV.", "doubts_on_the_structure": ["It counts as whole, but has 3 In–C bonds stretched by over 18%, and so has gone part of the way to a reaction."], "substrate": {"about": "Its own lines are of a hole on one atom near the clean slab's middle, which is only 5 Å under its outermost atoms, moved by their initial-state shifts to the mean of that element's atoms there.", "binding_energy_eV": {"In 3d5/2": {"r²SCAN": 448.97, "HSE06": 449.05, "PBEsol": 448.82}, "Ga 2p3/2": {"r²SCAN": 1121.72, "HSE06": 1121.84, "PBEsol": 1121.49}, "Zn 2p3/2": {"r²SCAN": 1025.85, "HSE06": 1025.97, "PBEsol": 1025.75}, "O 1s": {"r²SCAN": 534.55, "HSE06": 534.54, "PBEsol": 534.64}}, "standard_deviation_of_those_atoms'_levels_in_r²SCAN_eV": {"In": 0.35, "Ga": 0.36, "Zn": 0.21, "O": 0.43}, "electronic_permittivity_in_the_slab's_middle_in_r²SCAN": 4.0, "change_of_the_vacuum_level_from_the_clean_face's_in_r²SCAN_eV": -0.18}, "lines": [{"line": "In 3d5/2", "atom": "In1", "which_is": "In in InCp, bonded to 2 O of the surface", "atoms_like_it_with_itself": 1, "bond_lengths_ang": {"surface O": [2.23, 2.4]}, "height_over_the_clean_face's_outermost_heavy_atom_ang": 1.6, "binding_energy_eV": {"r²SCAN": 449.54, "HSE06": 449.6, "PBEsol": 449.46}, "shifts": [{"from": "the substrate's own line", "eV": {"r²SCAN": 0.57, "HSE06": 0.54, "PBEsol": 0.64}, "initial-state_part_in_r²SCAN_eV": 0.25, "final-state_part_in_r²SCAN_eV": 0.32}, {"from": "free InCp's In bonded to 5 C", "eV": {"r²SCAN": -1.11, "HSE06": -1.05, "PBEsol": -1.19}, "initial-state_part_in_r²SCAN_eV": -0.04, "final-state_part_in_r²SCAN_eV": -1.07}], "in_r²SCAN": {"bader_charge_without_and_with_the_hole_e": [0.72, 1.32], "species'_gain_of_bader_electrons_with_the_hole": 0.24, "correction_for_the_hole's_images_already_included_eV": 3.03}}, {"line": "C 1s", "atom": "C2", "which_is": "C in InCp, bonded to H and 2 C, and to Ga of the surface", "atoms_like_it_with_itself": 1, "bond_lengths_ang": {"H": [1.09], "C": [1.43, 1.45], "surface Ga": [2.22]}, "height_over_the_clean_face's_outermost_heavy_atom_ang": -1.1, "binding_energy_eV": {"r²SCAN": 288.61, "HSE06": 288.66, "PBEsol": 288.67}, "shifts": [{"from": "free InCp's C bonded to H, 2 C and In", "eV": {"r²SCAN": -1.26, "HSE06": -1.23, "PBEsol": -1.3}, "initial-state_part_in_r²SCAN_eV": -0.06, "final-state_part_in_r²SCAN_eV": -1.2}], "in_r²SCAN": {"bader_charge_without_and_with_the_hole_e": [-0.31, -1.32], "species'_gain_of_bader_electrons_with_the_hole": 0.24, "correction_for_the_hole's_images_already_included_eV": 2.83}}, {"line": "C 1s", "atom": "C3", "which_is": "C in InCp, bonded to H and 2 C", "atoms_like_it_with_itself": 4, "bond_lengths_ang": {"H": [1.08], "C": [1.39, 1.43]}, "height_over_the_clean_face's_outermost_heavy_atom_ang": -0.8, "binding_energy_eV": {"r²SCAN": 288.53, "HSE06": 288.61, "PBEsol": 288.54}, "shifts": [{"from": "free InCp's C bonded to H, 2 C and In", "eV": {"r²SCAN": -1.34, "HSE06": -1.27, "PBEsol": -1.42}, "initial-state_part_in_r²SCAN_eV": 0.04, "final-state_part_in_r²SCAN_eV": -1.38}], "in_r²SCAN": {"bader_charge_without_and_with_the_hole_e": [0.01, -1.24], "species'_gain_of_bader_electrons_with_the_hole": 0.18, "range_of_the_like_atoms'_initial-state_shifts_from_this_one_eV": [-0.1, 0.13], "correction_for_the_hole's_images_already_included_eV": 2.88}}, {"line": "O 1s", "atom": "O4", "which_is": "surface O bonded to H and Ga, and to In of the species", "atoms_like_it_with_itself": 1, "bond_lengths_ang": {"H": [0.96], "Ga": [1.91], "species In": [2.23]}, "height_over_the_clean_face's_outermost_heavy_atom_ang": 0.8, "binding_energy_eV": {"r²SCAN": 536.4, "HSE06": 536.36, "PBEsol": 536.4}, "shifts": [{"from": "the substrate's own line", "eV": {"r²SCAN": 1.86, "HSE06": 1.82, "PBEsol": 1.76}, "initial-state_part_in_r²SCAN_eV": 0.69, "final-state_part_in_r²SCAN_eV": 1.17}], "in_r²SCAN": {"bader_charge_without_and_with_the_hole_e": [-1.31, -0.82], "correction_for_the_hole's_images_already_included_eV": 2.96}}, {"line": "O 1s", "atom": "O5", "which_is": "surface O bonded to H and Ga, and to In of the species", "atoms_like_it_with_itself": 1, "bond_lengths_ang": {"H": [0.96], "Ga": [1.86], "species In": [2.4]}, "height_over_the_clean_face's_outermost_heavy_atom_ang": -0.4, "binding_energy_eV": {"r²SCAN": 536.85, "HSE06": 536.84, "PBEsol": 536.81}, "shifts": [{"from": "the substrate's own line", "eV": {"r²SCAN": 2.3, "HSE06": 2.31, "PBEsol": 2.17}, "initial-state_part_in_r²SCAN_eV": 1.12, "final-state_part_in_r²SCAN_eV": 1.18}], "in_r²SCAN": {"bader_charge_without_and_with_the_hole_e": [-1.31, -0.83], "correction_for_the_hole's_images_already_included_eV": 2.82}}, {"line": "Ga 2p3/2", "atom": "Ga6", "which_is": "surface Ga bonded to 4 O, and to C of the species", "atoms_like_it_with_itself": 1, "bond_lengths_ang": {"O": [1.89, 1.91, 1.91, 1.98], "species C": [2.22]}, "height_over_the_clean_face's_outermost_heavy_atom_ang": -0.9, "binding_energy_eV": {"r²SCAN": 1121.8, "HSE06": 1121.92, "PBEsol": 1121.61}, "shifts": [{"from": "the substrate's own line", "eV": {"r²SCAN": 0.08, "HSE06": 0.08, "PBEsol": 0.12}, "initial-state_part_in_r²SCAN_eV": 0.08, "final-state_part_in_r²SCAN_eV": 0.0}], "in_r²SCAN": {"bader_charge_without_and_with_the_hole_e": [1.82, 2.11], "correction_for_the_hole's_images_already_included_eV": 2.81}}], "agreement_of_the_functionals": {"shifts_whose_sign_they_agree_on": 6, "shifts_whose_sign_they_disagree_on": 0, "other_shifts_within_0.1_eV_of_zero_in_one_or_more": 1, "their_mean_span": "0.11 eV, or 9% of the shifts' mean size"}, "clean_face's_top_atoms'_binding_energies_in_r²SCAN_eV": ["O bonded to H, Ga and In, 2.7 Å deep: 535.99", "O bonded to H, Ga and In, 0.3 Å deep: 537.20", "Ga bonded to 4 O, 2.0 Å deep: 1121.90", "Ga bonded to 4 O, 2.5 Å deep: 1122.23", "In bonded to 5 O, 1.4 Å deep: 449.67", "O bonded to H and Ga, 0.0 Å deep: 536.09", "O bonded to H and Ga, 0.4 Å deep: 536.46", "O bonded to H and 2 Zn, 1.8 Å deep: 536.45", "O bonded to H, In and Zn, 0.5 Å deep: 535.83", "Ga bonded to 5 O, 1.8 Å deep: 1122.26"], "structure": {"about": "In Å, with z along the outward normal. The atoms with lines are numbered, and the rest of the species and the slab's nearest atoms follow.", "cell_ang": [[10.829, 0.0, 0.0], [0.318, 10.751, 0.0], [0.0, 0.0, 24.0]], "atoms": ["In1 0.00 0.00 0.00", "C2 0.18 -2.56 -2.67", "C3 -0.90 -1.67 -2.37", "O4 1.85 -0.96 -0.79", "O5 0.01 1.31 -2.02", "Ga6 2.23 -1.72 -2.50", "C -1.45 -2.03 -1.14", "C -0.75 -3.18 -0.66", "C 0.21 -3.52 -1.59", "H 0.43 -2.75 -3.71", "H -1.27 -0.90 -3.03", "H -2.35 -1.61 -0.70", "H -0.92 -3.67 0.29", "H 0.89 -4.36 -1.51", "H -0.15 2.24 -1.85", "H 2.68 -0.89 -0.30", "Ga 0.95 1.09 -3.61", "O 2.20 -0.24 -3.67", "O 2.97 -3.21 -3.44", "O 4.17 -1.43 -2.19", "H -2.78 0.75 -2.55", "O 1.06 -2.38 -5.93", "H -2.21 -4.34 -2.15", "O 0.51 -5.20 -4.15", "O -3.21 0.64 -3.40", "Zn -2.03 0.56 -5.01", "O -0.13 0.40 -4.94", "Ga 2.31 -4.76 -4.12", "Zn 4.11 0.28 -2.93", "Ga -1.37 -4.86 -4.36", "Ga 4.88 -2.74 -3.35", "O -1.86 -3.51 -5.48", "O 1.67 2.68 -4.12", "H 3.06 1.80 -1.16", "H -4.28 -0.83 -3.85", "Ga 1.00 -0.55 -6.05", "O -2.46 -4.96 -2.85", "Zn -0.46 -3.53 -6.85"]}, "run_times": ["the ground state of a slab in VASP, in PBEsol and then r²SCAN and then HSE06, with its answer to a field (116 atoms): 2,009 s on 16 vCPUs (AMD EPYC).", "a core hole of a slab in VASP, in PBEsol and then r²SCAN and then HSE06, 6 runs (116 atoms): 980 to 1,602 s each on 16 vCPUs (AMD EPYC, Intel Xeon)."]}